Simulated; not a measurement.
{"formula": "BaF4", "space_group": "P2_1/m", "property": "Bader charges", "method": {"name": "r²SCAN, with Bader's analysis of the density", "program": "our DFT code", "known_error": "In our tests on over 100 crystals, our DFT code's and VASP's mean charges of an element differed by 0.01 e in the median, and by about 0.3 e at most, in perchlorates, where our DFT code's match a calculation with all the electrons."}, "notes": ["Sites are numbered by element in the order of the structure's list, and are given only where an element's atoms differ by 0.05 e or more.", "A Bader charge is not an oxidation state: in a salt it's usually smaller, and in an alloy it also counts how the atoms share the space.", "Our own script averages the atoms' charges, and gives any maximum of the density on a bond between two like atoms of a non-metal or metalloid to those atoms.", "The remaining notes are on the crystal's structure and ground state.", "The gap of a halide in r²SCAN is typically 25 to 35% too narrow, by our tests."], "structure": {"cell": {"a": 4.569, "b": 4.696, "c": 6.552, "beta": 92.22}, "sites": [["Ba", "2e", 0.2491, 0.25, 0.2516], ["F", "2e", 0.1072, 0.25, 0.6792], ["F", "2e", 0.3976, 0.25, 0.8244], ["F", "2e", 0.7352, 0.25, 0.4928], ["F", "2e", 0.7657, 0.25, 0.0082]], "relaxed_in": "r²SCAN", "starting_structure": "a calculated one from the Open Quantum Materials Database"}, "values": {"mean_charges_e": {"Ba": 1.77, "F": -0.44}, "charges_of_unlike_sites_e": {"F1": -0.21, "F2": -0.2, "F3": -0.69, "F4": -0.67}, "mean_basin_volumes_Å3": {"Ba": 22.3, "F": 12.0}}, "ground_state": {"method": "r²SCAN", "program": "our DFT code", "energy_above_hull_meV_per_atom": 12, "magnetic_order": "none"}, "notes_on_the_results": {"notes": ["The remaining notes are on the crystal's structure and ground state.", "The crystal's structure is within 0.1 Å of space group R-3m.", "The crystal's relaxation began in space group P-1 with 10 atoms in the primitive cell, and ended within 0.03 Å of the higher symmetry of space group P2_1/m."]}, "run_times": {"this_property": ["Our DFT code, r²SCAN single point with Bader charges (10 atoms, 256 k-points): 9 s on 16 vCPUs (AMD EPYC)."]}}